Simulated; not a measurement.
{"formula": "BaNiRh2", "space_group": "R3m", "property": "magnetocrystalline anisotropy and orbital moments", "method": {"name": "r²SCAN with spin–orbit coupling, in the projected form, by second variation, summed by tetrahedra", "program": "dft", "known_error": "On 20 ferromagnetic metals in our tests, given their measured structures and orders, it had the measured easy direction for 16 and the anisotropy constant within a factor of two for 10, but another order can reverse its sign. r²SCAN has no unique form for spins that can tilt. On 60 random magnets with small cells, in the DFT code but with smearing, older PAW data and coarser k-meshes, the spin–orbit part in its multicollinear form, which we trust less, differed from the projected form's by a median of 21%, and had the other sign for 6. In the projected form, second variation came within 10% of self-consistent runs for 56 of the 58 of those that had both."}, "notes": ["The anisotropy is for 0 K, and includes the dipolar energy. We haven't tested the orbital moments against measurements.", "The remaining notes are on the crystal's structure and ground state.", "r²SCAN can give a metal moments that are too large, or that the real one lacks, and can choose the wrong order."], "caution": "The crystal's structure or ground state is in some doubt; see the notes after the results.", "structure": {"cell": {"a": 4.328, "c": 16.472}, "sites": [["Ba", "3a", 0, 0, 0], ["Ni", "3a", 0, 0, 0.1809], ["Rh", "3a", 0, 0, 0.497], ["Rh", "3a", 0, 0, 0.8175]], "relaxed_in": "r²SCAN", "starting_structure": "a calculated one from the Alexandria database"}, "values": {"anisotropy_constant_MJ_per_m3": -1.67, "anisotropy_energy_meV_per_magnetic_atom": -0.31, "easy_plane_at_right_angles_to": "c", "direction_is_clear_of_the_k_point_error": true, "orbital_moments_μB": {"spins along c": {"Ni": 0.041, "Rh1": 0.015, "Rh2": 0.026}, "spins along a": {"Ni": 0.063, "Rh1": 0.083, "Rh2": 0.071}}}, "ground_state": {"method": "r²SCAN", "program": "dft", "energy_above_hull_meV_per_atom": null, "magnetic_order": "antiferromagnetic", "kind_of_order_is_decided_in_this_method": false}, "notes_on_the_results": {"notes": ["In the calculated order, spins are parallel out to 5.02 Å, and opposed in all of the Ni–Rh1 pairs at 5.21 Å and in all of the Rh1–Rh2 pairs at 5.28 Å. An element's sites are numbered as they come in the structure. The real crystal's pattern can be another.", "Spin–orbit coupling is added to the collinear state by second variation. In r²SCAN the spin moments within atomic spheres are Ni ±0.56, Rh1 ±0.61, Rh2 ±0.52 μB. The magnetic atoms are taken to be those of Ni, Rh1 and Rh2.", "The spins lie in the plane at right angles to c. Along c they cost 0.310 meV per magnetic atom more, so K = −1.67 MJ/m³, to within about 0.14 from the k-points and how they are summed.", "In meV per magnetic atom, the energy along a less that along c is made of −0.354 from spin–orbit coupling in second variation with smearing, +0.051 from removing the smearing and −0.008 from the dipolar fields between the atoms (without a sample's shape). Half the change in each element's spin–orbit energy is Ba −0.003, Ni +0.088, Rh −0.419. That splits what two elements cause together equally between them, and would add up to the first part if second order were exact.", "Orbital moments are means over a site's atoms, projected on orthogonalised (Löwdin) atomic orbitals, in second variation, and positive where parallel to the atom's spin.", "The dipolar part is summed over the spin density of the run without spin–orbit coupling. It leaves out each atom's field on itself, taking an atom to be all the points that lie nearest to it.", "In its projected form, r²SCAN sees the spin density only along the direction that is being tested, so a tilt of the spins away from that direction has no exchange field.", "The finest k-mesh has 10,584 points. The directions' energies are summed on it by tetrahedra, which have no smearing but converge more slowly with the k-mesh. The density, the spin and orbital moments and the elements' shares have a Gaussian smearing of 0.1 eV. The PAW data and the cutoff, of 528 eV, are the defaults of the DFT code.", "The remaining notes are on the crystal's structure and ground state.", "The magnetic order is undecided, since the lowest states are too close to rank with confidence.", "The ground state leaves out spin–orbit coupling, which is strong on Rh, and can change or remove the moments, and with them the order and any gap.", "The energy above the hull isn't given."]}, "run_times": {"this_property": ["r²SCAN single point (8 atoms, 392 k-points, spin-polarised): 22 s on 4 vCPUs (Intel Xeon).", "NumPy and SciPy, dipolar sum over the spin density: 3 s on 4 vCPUs (Intel Xeon).", "r²SCAN single point with force-theorem magnetic anisotropy, continued from the converged state, 3 runs (8 atoms, 392 k-points, spin-polarised): from 88 s to 16 min (10,584-point k-mesh for the non-self-consistent bands) on 4 vCPUs (Intel Xeon), summing to 24 min.", "Together these used 96 vCPU-minutes."]}}